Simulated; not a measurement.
{"formula": "HfAuIn", "space_group": "F-43m", "property": "infrared spectrum", "method": {"name": "r²SCAN, from the harmonic vibrations at Γ and the Born charges", "program": "dft", "known_error": "In our tests of r²SCAN on 200 measured infrared and Raman lines of 41 crystals, half of the frequencies were within 1.6% and nine in ten within 7%, soft ones worst, but no intensity was compared with a measurement."}, "notes": ["By symmetry, the optical modes are 2T2, seen in both Raman and infrared spectra.", "The lines are at their harmonic, transverse frequencies. Stability away from Γ wasn't calculated. Intensities are areas, averaged over directions and for a mole of the formula as it's written. A relative one has the largest as 100. Only the main shares of the kinetic energy are given.", "The values leave out spin–orbit coupling.", "The remaining notes are on the crystal's structure and ground state.", "In an intermetallic compound, boride, carbide or silicide of a transition metal, the gap in r²SCAN can be too wide as well as too narrow."], "structure": {"cell": {"a": 6.43}, "sites": [["Hf", "4a", 0, 0, 0], ["Au", "4c", 0.25, 0.25, 0.25], ["In", "4b", 0.5, 0.5, 0.5]], "relaxed_in": "r²SCAN", "starting_structure": "a calculated one from the Alexandria database"}, "values": {"infrared_active_lines": 2, "strongest_line_cm-1": 161, "its_intensity_km_per_mol": 161, "total_intensity_km_per_mol": 272, "highest_polar_longitudinal_frequency_cm-1": 169, "lines": [{"frequency_cm-1": 138, "symmetry": "T2", "relative_intensity": 70, "raman_active": true, "kinetic_energy": "Hf 62%, In 25%"}, {"frequency_cm-1": 161, "symmetry": "T2", "relative_intensity": 100, "raman_active": true, "kinetic_energy": "In 52%, Au 46%"}]}, "ground_state": {"method": "r²SCAN", "program": "dft", "energy_above_hull_meV_per_atom": 0, "magnetic_order": "none"}, "notes_on_the_results": {"notes": ["The Born charges, as means over directions and each element's atoms, are 2.49 for Hf, −3.24 for Au and 0.76 for In. A flat surface's strongest phonon polariton, at which the permittivity is −1, lies at 168 cm⁻¹."]}, "run_times": {"this_property": ["r²SCAN DFPT Γ-point phonons, permittivity and Born charges with their ground state (3 atoms, 7×7×7 k-mesh, further k-points of its own for the field's response): 25 s on 4 vCPUs (AMD EPYC)."]}}